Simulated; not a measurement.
{"formula": "NaUBr4", "space_group": "C2/m", "property": "band gap", "method": {"name": "HSE06, without phonons or spin–orbit coupling", "program": "dft", "known_error": "We have no test on such magnets, and in our tests on four magnetic dioxides of actinides HSE06 missed the measured gap by 0.3 eV on average."}, "notes": ["The least direct gap is taken within one spin.", "Spin–orbit coupling, which is left out, splits a partly filled f shell, and may change this gap markedly.", "Coordinates of k are in the reciprocal axes of the conventional cell.", "The remaining notes are on the crystal's structure and ground state.", "A partly filled 5f shell has several states in r²SCAN, and a calculation can end in one that is up to 0.1 eV per atom above the lowest, with another gap and another ranking of the magnetic orders.", "The ground state's moments on uranium are the spins alone, without the orbital moments that spin–orbit coupling brings. The real moments on uranium, and their order, may be quite different, or they may vanish.", "r²SCAN puts the filled 5f levels of uranium too high and the empty ones too low, so the real gap may be much wider than r²SCAN's, as it was by 1.5 to 2 eV in our tests of three dioxides.", "r²SCAN+rVV10 can choose the wrong magnetic order, or give one to a crystal that really has none."], "caution": "The crystal's structure or ground state is in some doubt; see the notes after the results.", "values": {"band_gap_eV": 2.01, "gap_type": "indirect, but nearly direct", "valence_top_at": "zone-boundary point k = (1, 0, −0.5)", "conduction_bottom_at": "zone-boundary point k = (1, 0, 0)", "least_direct_gap_eV": 2.03, "least_direct_gap_at": "zone-boundary point k = (1, 0, 0)", "band_gap_with_spin_orbit_eV": null}, "structure": {"cell": {"a": 12.681, "b": 4.346, "c": 7.401, "beta": 100.96}, "sites": [["Na", "2a", 0, 0, 0], ["U", "2d", 0, 0.5, 0.5], ["Br", "4i", 0.13, 0, 0.3842], ["Br", "4i", 0.3775, 0, 0.1332]], "relaxed_in": "r²SCAN+rVV10", "starting_structure": "a calculated one from the Alexandria database"}, "ground_state": {"method": "r²SCAN+rVV10", "program": "dft", "energy_above_hull_meV_per_atom": 75, "band_gap_eV": 0.87, "band_gap_with_spin_orbit_eV": 0.67, "magnetic_order": "ferromagnetic", "kind_of_order_is_decided_in_this_method": false}, "notes_on_the_results": {"notes": ["Both edges belong to the majority spin.", "HSE06 with spin–orbit coupling isn't set up here for magnets. The change that the coupling makes in r²SCAN+rVV10 would leave a gap of 1.81 eV, but what it does to this partly filled shell there needn't hold in HSE06.", "The remaining notes are on the crystal's structure and ground state.", "The magnetic order is undecided, since the lowest states are too close to rank with confidence.", "The gap depends on the order: in r²SCAN+rVV10 and on the same k-points, another state, with opposed spins and no net moment, has a gap that is 0.15 eV wider."]}, "run_times": {"this_property": ["HSE06 single point with band energies, 2 runs (6 atoms, 36 k-points, bands at 5 k-points, spin-polarised): 2.2 min each on 16 vCPUs (Intel Xeon).", "PBEsol+U single point, 2 runs (6 atoms, 16 k-points, spin-polarised): 8 to 38 s each on 4 vCPUs (Intel Xeon).", "PBEsol+U search for the lowest filling of the orbitals (6 atoms, 16 k-points, spin-polarised, light settings): 20 s on 4 vCPUs (Intel Xeon).", "Together these used 76 vCPU-minutes."]}}